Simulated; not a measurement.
{"formula": "CaRu4P12", "space_group": "Im-3", "property": "electric field gradients and quadrupole couplings", "method": {"name": "r²SCAN", "program": "dft", "known_error": "In our tests on 74 crystals, 83 quadrupole couplings of various elements lay typically 10% from the measured ones, and within 25% four times in five, though small ones can be far off."}, "notes": ["The gradients are for atoms at rest. Vzz is the tensor's principal value of largest size. A coupling is the size of eQVzz/h, for the isotope's tabulated quadrupole moment Q (Stone, IAEA, INDC(NDS)-0833, 2021)."], "caution": "Some of these results are doubtful; see the notes after them.", "structure": {"cell": {"a": 8.059}, "sites": [["Ca", "2a", 0, 0, 0], ["Ru", "8c", 0.25, 0.25, 0.25], ["P", "24g", 0, 0.1426, 0.3589]], "relaxed_in": "r²SCAN", "starting_structure": "a calculated one from the Alexandria database"}, "values": {"sites": {"Ca": {"Vzz_1e21_V_per_m2": 0.0}, "Ru": {"Vzz_1e21_V_per_m2": 9.71, "asymmetry": 0.0, "Vzz_axis": "along ⟨111⟩", "isotope": "101Ru", "quadrupole_coupling_size_MHz": 108, "highest_NQR_line_MHz": 32.4}, "P": {"Vzz_1e21_V_per_m2": -4.86, "asymmetry": 0.76}}}, "ground_state": {"method": "r²SCAN", "program": "dft", "energy_above_hull_meV_per_atom": 29, "magnetic_order": "none"}, "notes_on_the_results": {"notes": ["Among the atoms of Ru, Vzz lies along 4 different directions.", "By Löwdin's projections, Ru's d orbitals hold 7.50 electrons, and dxy + dx²−y² − (dxz + dyz)/2 − dz² is −0.07, with z along the axis of Vzz. These counts move charge from anions to cations, so they compare only between sites with like neighbours, and to about 0.03 electron. A positive imbalance makes Vzz more positive, but uneven p orbitals, which aren't counted, often outweigh it.", "At P, a coarser mesh of k-points may change the gradient by up to a quarter, or by 0.04 × 10²¹ V/m² where it is small."]}, "run_times": {"this_property": ["r²SCAN single point with electric field gradients (17 atoms, 9×9×9 k-mesh): 9 s on 16 vCPUs (AMD EPYC).", "r²SCAN single point with electric field gradients (17 atoms, 7×7×7 k-mesh): 12 s on 4 vCPUs (AMD EPYC).", "r²SCAN single point (17 atoms, 7×7×7 k-mesh): 24 s on 4 vCPUs (AMD EPYC).", "Together these used 4.8 vCPU-minutes."]}}